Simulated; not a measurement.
{"formula": "Nb2Ru3Sn2", "space_group": "R3m", "property": "infrared spectrum", "method": {"name": "r²SCAN, from the harmonic vibrations at Γ and the Born charges", "program": "dft", "known_error": "In our tests of r²SCAN on 200 measured infrared and Raman lines of 41 crystals, half of the frequencies were within 1.6% and nine in ten within 7%, soft ones worst, but no intensity was compared with a measurement."}, "notes": ["By symmetry, the optical modes are 6A1 + 6E, seen in both Raman and infrared spectra.", "The lines are at their harmonic, transverse frequencies. Stability away from Γ wasn't calculated. Intensities are areas, averaged over directions and for a mole of the formula as it's written. A relative one has the largest as 100. Brackets give the direction of the field that is absorbed. Only the main shares of the kinetic energy are given.", "The values leave out spin–orbit coupling.", "The remaining notes are on the crystal's structure and ground state.", "In an intermetallic compound, boride, carbide or silicide of a transition metal, the gap in r²SCAN can be too wide as well as too narrow."], "caution": "Some of these results are doubtful; see the notes after them.", "values": {"infrared_active_lines": 12, "strongest_line_cm-1": null}, "structure": {"cell": {"a": 4.44, "c": 21.544}, "sites": [["Nb", "3a", 0, 0, 0], ["Nb", "3a", 0, 0, 0.4931], ["Ru", "3a", 0, 0, 0.1235], ["Ru", "3a", 0, 0, 0.6191], ["Ru", "3a", 0, 0, 0.8717], ["Sn", "3a", 0, 0, 0.2535], ["Sn", "3a", 0, 0, 0.7425]], "relaxed_in": "r²SCAN", "starting_structure": "a calculated one from the Open Quantum Materials Database"}, "ground_state": {"method": "r²SCAN", "program": "dft", "energy_above_hull_meV_per_atom": 0, "magnetic_order": "none"}, "notes_on_the_results": {"notes": ["In r²SCAN the gap is only 0.27 eV, under the 0.3 eV that we ask of an infrared spectrum. So the spectrum's numbers are only as calculated, and none but the number of lines counts as a value.", "The Born charges, as means over directions and each element's atoms, are 6.62 for Nb, −6.67 for Ru and 3.38 for Sn. A line's dipole needn't follow from the mean Born charges, since their principal values run from 5.18 to 8.19 for Nb, from −7.98 to −4.00 for Ru and from 2.54 to 4.23 for Sn."]}, "run_times": {"this_property": ["r²SCAN DFPT Γ-point phonons, permittivity and Born charges with their ground state (7 atoms, 196 k-points, further k-points of its own for the field's response): 34 s on 16 vCPUs (AMD EPYC)."]}}